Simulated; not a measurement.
{"formula": "RbKCO3", "space_group": "C2/c", "property": "band gap under pressure", "method": {"name": "r²SCAN, from cells of slightly less and more volume with the shape and atoms relaxed, at 0 K", "program": "dft", "known_error": "In our tests of r²SCAN on nine mostly stiff crystals without moments, the gap's dE/d ln V was on average 1.0 eV from the measured one and its dE/dP 7 meV per GPa, though a soft crystal's error per GPa can be many times that."}, "notes": ["The remaining notes are on the crystal's structure and ground state.", "The gap in r²SCAN is typically 20 to 30% too narrow, by our tests."], "caution": "Some of these results are doubtful; see the notes after them.", "structure": {"cell": {"a": 5.828, "b": 10.193, "c": 6.679, "beta": 97.56}, "sites": [["Rb", "4e", 0, 0.332, 0.25], ["K", "4a", 0, 0, 0], ["C", "4e", 0, 0.6654, 0.25], ["O", "4e", 0, 0.7922, 0.25], ["O", "8f", 0.1787, 0.3978, 0.705]], "relaxed_in": "r²SCAN", "starting_structure": "a calculated one, made by putting other elements into a structure from the Materials Project or the Crystallography Open Database and relaxing it with the learned potential PET-OMat"}, "values": {"gap_slope_with_pressure_meV_per_GPa": 178, "gap_slope_with_log_volume_eV": -5.83, "least_direct_gap_slope_with_log_volume_eV": -5.83, "hydrostatic_bulk_modulus_GPa": 32.7}, "ground_state": {"method": "r²SCAN", "program": "dft", "energy_above_hull_meV_per_atom": 0, "band_gap_eV": 4.56, "magnetic_order": "none"}, "notes_on_the_results": {"notes": ["With 2% less and more volume (steps of 0.02 in ln V), and the shape and atoms relaxed, the pressure changes by +0.70 and −0.61 GPa, which is a bulk modulus of 32.7 GPa. Each 1% of volume changes a by 0.21%, b by 0.19% and c by 0.55%, and the angles too.", "The r²SCAN gap changes by +118 meV when squeezed and by −116 meV when stretched, so dE/d ln V is −5.83 eV and dE/dP is 178.1 meV per GPa.", "The gap stays direct, so the least direct gap has nearly the same slope.", "In this method a strain lowers the structure's energy, so it is mechanically unstable, and these results are for it with its symmetry kept."]}, "run_times": {"this_property": ["r²SCAN relaxation in a fixed cell, 9 runs (12 atoms, 245 k-points): from 9 s (1 step) to 46 s (5 steps) on 16 vCPUs (Intel Xeon), summing to 2.6 min.", "r²SCAN single point with band energies, 3 runs (12 atoms): from 18 s (60 k-points, bands at 52 k-points) to 19 s (48 k-points, bands at 60 k-points) on 4 vCPUs (Intel Xeon), summing to 56 s.", "Together these used 45 vCPU-minutes."]}}